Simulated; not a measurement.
{"material": "amorphous Hf₅₈Al₁₆La₁₃Ti₁₃ oxide", "family": "amorphous high-κ oxides", "design": {"base": "Hf", "second": "Al", "second_percent": 16, "third": "Ti", "third_percent": 13, "fourth": "La", "fourth_percent": 13, "nitrogen": 0}, "nominal_atomic_percent": {"Al": 5.6, "Hf": 20.32, "La": 4.55, "O": 64.97, "Ti": 4.55}, "method": "One cell of this glass, which learned potentials quenched from the melt and DFT then relaxed. One cell's values scatter about the glass's. Springs kept the hot anions from pairing. So fast a quench leaves more disorder than a real glass has, and the composition may really crystallise or unmix. VASP then calculated the cells in r²SCAN+rVV10 at one k-point, without spin. A cell counts as relaxed if no force is over 0.15 eV/Å. A learned potential proposes how the ions follow a strain or a field, and directions in which it slides are pinned. That can leave one cell's modulus a fifth too high. The moduli are Voigt's averages, an upper bound. Neighbours are counted within 1.32 times the cation's usual distance to its three nearest anions, and their means are over the cations. The mean bond length averages each kind of bond's median. The formation energy is from the elements' crystals and molecules, whose runs had their own cutoff and k-meshes, with no correction. The electrons' responses are plain r²SCAN's. The spectrum is of independent electrons on a finer mesh, with the empty bands raised by HSE06's shift. Tauc's line is fitted where α is 30,000 to 200,000 per cm, and no gap is given where it ends well below the cells' lowest transitions. The index is at 633 nm, from ε∞ in a finite field, with that spectrum's dispersion.", "check_against_measurements": {"summary": "Against measurements on dense films and bulk glasses of oxides and oxynitrides, this method's mean error, and its root-mean-square error in a change, were: density 1% low and 5% (45 cases); Young's modulus 18% low and 21% (29 cases); index 1% high and 3% (34 cases); dielectric constant κ 3% low and 37% (76 cases); Tauc gap 13% low and 23% (31 cases, and 1 with no value). Over amorphous materials of all sorts, they were 1% high and 2% for 50 bond lengths, and 1% high and 13% for 53 coordination numbers. No formation energy or thermal conductivity was compared.", "properties": {"density": {"bar": "met", "least_change_taken_as_resolved": "12%"}, "Young's modulus": {"bar": "missed, with an error in a change of 21% (23% among films), against a bar of 11% and 64% for predicting no change", "least_change_taken_as_resolved": "26%"}, "refractive index": {"bar": "missed, with an error in a change of 4.1% among films, against a bar of 3.5% and 19% for predicting no change", "least_change_taken_as_resolved": "7%"}, "dielectric constant κ": {"bar": "missed, with an error in a change of 37% (45% among films), against a bar of 15% and 90% for predicting no change", "least_change_taken_as_resolved": "57%"}, "Tauc gap": {"bar": "missed, with an error in a change of 23%, against a bar of 9% and 39% for predicting no change", "least_change_taken_as_resolved": "26%"}, "mean bond length": {"bar": "missed, with an error in a change of 2.7% among films, against a bar of 2% and 22% for predicting no change", "least_change_taken_as_resolved": "4%"}, "mean coordination number": {"bar": "missed, with an error in a change of 13% (15% among films), against a bar of 10% and 69% for predicting no change", "least_change_taken_as_resolved": "17%"}}}, "atoms_in_the_cell": {"Al": 6, "Hf": 20, "La": 4, "O": 65, "Ti": 5}, "density_g_per_cm3": 7.412, "youngs_modulus_gpa": 129.647, "mean_coordination": 6.057, "mean_bond_length_angstrom": 2.108, "formation_energy_ev_per_atom": -3.598, "static_dielectric_constant": 20.478, "refractive_index": 2.064, "tauc_gap_ev": 4.194, "bulk_modulus_gpa": 115.577, "shear_modulus_gpa": 49.369, "electronic_dielectric_constant": 4.128, "hse06_gap_between_levels_at_gamma_ev": 4.423, "failures": [], "structure_from_the_learned_potential": {"cubic_cell_side_angstrom": 10.781, "positions_angstrom": {"Al": [[5.197, 8.418, 4.364], [6.389, 0.089, 0.897], [10.765, 10.57, 2.527], [7.531, 9.908, 4.627], [10.395, 1.882, 8.6], [1.227, 9.67, 7.716]], "Hf": [[9.093, 6.158, 0.046], [4.741, 0.747, 5.14], [0.907, 4.479, 9.365], [3.575, 6.759, 7.266], [4.677, 9.825, 9.233], [6.811, 3.079, 0.326], [8.4, 5.147, 3.652], [2.91, 6.436, 0.378], [6.139, 5.98, 9.442], [3.967, 2.448, 2.414], [2.736, 1.253, 7.775], [3.99, 3.301, 9.485], [3.325, 9.772, 1.964], [8.419, 8.186, 2.31], [2.057, 3.875, 6.143], [1.581, 0.4, 4.749], [8.937, 4.917, 7.318], [6.834, 1.522, 8.231], [10.381, 8.187, 5.091], [2.706, 6.139, 3.919]], "La": [[7.059, 8.225, 7.15], [5.795, 3.961, 5.945], [9.454, 2.202, 5.426], [9.093, 9.889, 10.048]], "O": [[1.476, 5.463, 7.387], [9.401, 4.733, 5.451], [2.633, 4.436, 10.489], [5.012, 6.043, 0.48], [7.624, 7.346, 9.656], [6.857, 8.597, 3.572], [2.245, 3.257, 8.199], [2.808, 10.024, 8.582], [5.667, 1.122, 2.12], [7.047, 5.793, 7.507], [7.714, 3.311, 4.387], [8.633, 9.231, 5.78], [1.533, 4.438, 4.157], [3.524, 5.339, 5.7], [10.749, 8.805, 8.682], [2.857, 8.356, 0.697], [5.312, 2.475, 4.046], [7.626, 4.782, 10.323], [0.19, 2.584, 10.13], [4.821, 7.601, 5.95], [0.773, 0.629, 8.16], [1.963, 7.987, 7.301], [5.985, 9.842, 5.512], [3.751, 2.661, 6.36], [1.157, 2.047, 5.925], [1.575, 9.924, 3.035], [3.148, 0.044, 6.156], [10.73, 4.993, 0.525], [9.205, 6.985, 3.915], [9.922, 7.039, 6.753], [0.614, 9.813, 5.97], [4.398, 7.165, 3.203], [8.08, 2.11, 1.602], [8.873, 1.033, 8.463], [6.419, 5.66, 4.119], [1.377, 7.368, 4.594], [6.573, 10.096, 8.471], [4.754, 2.989, 0.527], [1.866, 5.993, 2.034], [7.712, 9.77, 1.172], [2.981, 0.824, 1.408], [1.721, 2.907, 1.776], [9.656, 7.972, 0.669], [6.152, 1.52, 6.37], [0.135, 0.216, 0.817], [4.975, 9.923, 0.407], [10.73, 1.073, 3.736], [9.89, 4.078, 2.833], [2.649, 1.663, 9.914], [4.037, 4.557, 2.841], [7.92, 6.259, 1.804], [4.37, 5.238, 8.458], [4.893, 7.786, 8.695], [9.994, 5.766, 8.96], [3.096, 1.425, 3.925], [4.657, 1.136, 8.598], [10.404, 3.449, 7.773], [7.828, 0.737, 4.086], [4.316, 9.823, 3.699], [7.857, 3.215, 7.204], [1.587, 6.573, 9.644], [9.727, 9.37, 3.286], [6.559, 4.024, 2.131], [6.9, 1.142, 10.344], [6.018, 3.322, 9.074]], "Ti": [[0.488, 7.112, 8.095], [5.505, 5.561, 2.499], [0.735, 4.394, 2.238], [1.431, 1.584, 0.446], [7.087, 2.116, 3.108]]}}, "structure_relaxed_by_dft": {"cubic_cell_side_angstrom": 10.764, "positions_angstrom": {"Al": [[5.188, 8.414, 4.357], [6.371, 0.092, 0.902], [10.739, 10.551, 2.519], [7.528, 9.891, 4.621], [10.377, 1.879, 8.591], [1.217, 9.651, 7.705]], "Hf": [[9.09, 6.152, 0.038], [4.738, 0.76, 5.116], [0.916, 4.458, 9.357], [3.569, 6.747, 7.26], [4.668, 9.824, 9.216], [6.8, 3.084, 0.336], [8.383, 5.134, 3.637], [2.906, 6.413, 0.382], [6.139, 5.949, 9.415], [3.945, 2.458, 2.407], [2.721, 1.254, 7.749], [3.991, 3.28, 9.469], [3.325, 9.749, 1.952], [8.416, 8.173, 2.306], [2.065, 3.865, 6.13], [1.592, 0.383, 4.735], [8.933, 4.913, 7.31], [6.829, 1.542, 8.219], [10.357, 8.158, 5.095], [2.698, 6.126, 3.903]], "La": [[7.022, 8.207, 7.134], [5.794, 3.961, 5.945], [9.458, 2.213, 5.398], [9.068, 9.859, 10.023]], "O": [[1.491, 5.455, 7.39], [9.377, 4.717, 5.436], [2.642, 4.431, 10.466], [5.016, 6.03, 0.469], [7.629, 7.33, 9.615], [6.849, 8.573, 3.573], [2.254, 3.251, 8.181], [2.804, 10.015, 8.558], [5.648, 1.11, 2.133], [7.038, 5.775, 7.477], [7.681, 3.314, 4.385], [8.619, 9.206, 5.783], [1.525, 4.421, 4.149], [3.507, 5.336, 5.685], [10.712, 8.783, 8.654], [2.852, 8.337, 0.685], [5.298, 2.497, 4.031], [7.631, 4.774, 10.313], [0.192, 2.585, 10.112], [4.824, 7.584, 5.938], [0.758, 0.622, 8.144], [1.96, 7.975, 7.31], [5.976, 9.834, 5.495], [3.748, 2.656, 6.34], [1.172, 2.029, 5.924], [1.571, 9.911, 3.015], [3.154, 0.044, 6.137], [10.709, 4.977, 0.528], [9.212, 6.962, 3.893], [9.913, 6.992, 6.74], [0.615, 9.79, 5.963], [4.378, 7.171, 3.188], [8.062, 2.107, 1.611], [8.854, 1.035, 8.469], [6.411, 5.667, 4.11], [1.38, 7.356, 4.593], [6.557, 10.085, 8.463], [4.749, 2.98, 0.531], [1.845, 5.979, 2.031], [7.69, 9.75, 1.17], [2.973, 0.827, 1.405], [1.732, 2.91, 1.76], [9.647, 7.961, 0.675], [6.133, 1.521, 6.369], [0.117, 0.207, 0.806], [4.958, 9.912, 0.409], [10.722, 1.077, 3.722], [9.866, 4.042, 2.833], [2.63, 1.65, 9.893], [4.023, 4.57, 2.811], [7.918, 6.24, 1.798], [4.366, 5.226, 8.434], [4.869, 7.778, 8.681], [9.984, 5.742, 8.946], [3.09, 1.433, 3.914], [4.645, 1.169, 8.596], [10.398, 3.442, 7.746], [7.817, 0.741, 4.097], [4.292, 9.812, 3.699], [7.848, 3.202, 7.209], [1.564, 6.561, 9.655], [9.704, 9.363, 3.301], [6.542, 4.026, 2.134], [6.861, 1.152, 10.334], [6.018, 3.353, 9.066]], "Ti": [[0.494, 7.085, 8.1], [5.5, 5.57, 2.487], [0.728, 4.374, 2.24], [1.431, 1.564, 0.448], [7.065, 2.108, 3.114]]}}, "run_times": ["melt and quench on the learned potential PET-MAD-S 1.6 (with VASP's single points, to correct its pressure), 6 runs (97 to 100 atoms): 6,806 to 8,189 s each on 4 vCPUs (AMD EPYC).", "r²SCAN+rVV10 relaxation in VASP, 6 runs (97 to 100 atoms): 324 to 3,213 s each on 16 vCPUs (AMD EPYC, Intel Xeon).", "r²SCAN response to a field in VASP, 4 runs (97 to 100 atoms): 2,064 to 2,753 s each on 16 vCPUs (AMD EPYC).", "r²SCAN+rVV10 force constants in VASP, 4 runs (97 to 100 atoms): 929 to 1,442 s each on 16 vCPUs (AMD EPYC).", "r²SCAN+rVV10 elastic constants in VASP, 6 runs (97 to 100 atoms): 1,057 to 3,816 s each on 16 vCPUs (AMD EPYC, Intel Xeon).", "HSE06 levels in VASP, 4 runs (97 to 100 atoms): 220 to 469 s each on 16 vCPUs (AMD EPYC, Intel Xeon).", "r²SCAN optical spectrum in VASP, 4 runs (97 to 100 atoms): 1,136 to 1,604 s each on 16 vCPUs (AMD EPYC)."]}